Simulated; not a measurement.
{"formula": "CuCdGaS3", "space_group": "Cm", "property": "lattice thermal conductivity", "of": {"temperature_K": 600}, "method": {"name": "the phonons' Boltzmann equation with three-phonon, four-phonon and isotope scattering, and wave-like tunnelling between branches, on forces from r²SCAN", "program": "The DFT code, phono3py 4.13 and FourPhonon 1.3, with our own scripts for the force constants", "known_error": "In our test of r²SCAN near 300 K on 7 crystals with such strongly damped phonons, it was typically a factor of 1.4 from the measured value, and mostly too low."}, "notes": ["The crystal is taken as perfectly ordered, and any mixing of its elements on one kind of site, as in a solid solution, would usually lower the conductivity, and greatly if their masses differ widely.", "The conductivity is a mean over directions, for the perfect lattice as it is at 0 K, whether or not that survives to this temperature.", "The force constants were fitted to the forces in 244 randomly displaced supercells, with Born charges found by perturbation theory with r²SCAN.", "The strongest bonds set the cubic forces' share, which says little of a loosely held atom.", "The carriers' medians are weighted by the heat that each mode carries, and that of the free path needn't be the product of the other two. These medians follow whichever modes still carry the heat, so more scattering can raise them.", "Branches are counted from the lowest at each wavevector.", "The phonons' mesh has 2,210 wavevectors, and a listed mode's share of the heat is that of all its equivalent wavevectors together. The modes nearest Γ also stand for the longer waves that the mesh misses, so their shares, and those of the lowest frequencies, depend on the mesh. The four-phonon rates are sampled at random, so the lifetime and share of a mode that is scattered mostly that way can be far off.", "Tunnelling between branches is in the conductivity, and is left out of the shares of the heat and of the medians.", "The grains' walls are taken to scatter every phonon. The values by axis within one grain have the bulk crystal's tunnelling.", "An element's sites are numbered in the order in which the structure lists them.", "Wavevectors q are in the reciprocal axes of the conventional cell.", "The remaining notes are on the crystal's structure and ground state.", "r²SCAN puts Cu's and Ag's filled d levels too high, so such a compound's gap is typically 0.6 to 1.1 eV too narrow, and can close."], "caution": "Some of these results are doubtful; see the notes after them.", "structure": {"cell": {"a": 12.859, "b": 3.847, "c": 5.548, "beta": 115.39}, "sites": [["Cu", "2a", 0, 0, 0], ["Cd", "2a", 0.3315, 0, 0.3166], ["Ga", "2a", 0.6579, 0, 0.6318], ["S", "2a", 0.1497, 0, 0.87], ["S", "2a", 0.5075, 0, 0.2279], ["S", "2a", 0.8307, 0, 0.6121]], "relaxed_in": "r²SCAN", "starting_structure": "a calculated one, made by putting other elements into a structure from the Materials Project or the Crystallography Open Database and relaxing it with the learned potential PET-OMat"}, "values": {"conductivity_W_per_m_K": 2.7, "conductivity_by_axis_W_per_m_K": {"a": 2.5, "b": 3.1, "c": 2.4}, "principal_conductivities_W_per_m_K": [2.4, 2.6, 3.1], "isotopically_pure_conductivity_W_per_m_K": 2.7, "conductivity_in_100_nm_grains_W_per_m_K": 1.7, "conductivity_by_axis_within_one_100_nm_grain_W_per_m_K": {"a": 1.5, "b": 2.1, "c": 1.4}, "frequency_below_which_heat_is_carried_in_100_nm_grains_cm-1": {"50%": 44, "90%": 101}, "percent_of_heat_by_the_lowest_three_branches_in_100_nm_grains": 82, "lattice_thermal_diffusivity_mm2_per_s": 1.4, "isochoric_heat_capacity_MJ_per_m3_K": 1.96, "heat_carriers": {"median_free_path_nm": 52, "median_speed_km_per_s": 2.4, "median_lifetime_ps": 20, "percent_of_heat_capacity_that_carries_half_the_heat": 0.44}, "frequency_below_which_heat_is_carried_cm-1": {"50%": 34, "90%": 68}, "percent_of_heat_by_frequency_cm-1": {"0 to 20": 21, "20 to 40": 40, "40 to 60": 25, "60 to 80": 5, "80 to 100": 2, "100 to 120": 2, "over 120": 4}, "percent_of_heat_by_branch": {"1": 34, "2": 35, "3": 20, "4": 3, "5": 1, "6": 1, "7 to 18": 7}, "modes_that_carry_the_most_heat": [{"branch": 2, "at": "q = (0, 0, 1/13)", "equivalent_wavevectors": 2, "frequency_cm-1": 14, "speed_km_per_s": 2.7, "lifetime_ps": 170, "percent_of_heat": 2.5}, {"branch": 3, "at": "q = (1/5, 0, 0)", "equivalent_wavevectors": 2, "frequency_cm-1": 29, "speed_km_per_s": 4.8, "lifetime_ps": 42, "percent_of_heat": 2.2}, {"branch": 3, "at": "q = (0, 0, 1/13)", "equivalent_wavevectors": 2, "frequency_cm-1": 25, "speed_km_per_s": 5.0, "lifetime_ps": 37, "percent_of_heat": 2.0}, {"branch": 2, "at": "q = (0, 1/17, 0)", "equivalent_wavevectors": 2, "frequency_cm-1": 16, "speed_km_per_s": 3.1, "lifetime_ps": 90, "percent_of_heat": 1.9}, {"branch": 2, "at": "q = (0, 1/17, 1/13)", "equivalent_wavevectors": 4, "frequency_cm-1": 19, "speed_km_per_s": 3.3, "lifetime_ps": 48, "percent_of_heat": 1.9}, {"branch": 3, "at": "q = (0, 1/17, 0)", "equivalent_wavevectors": 2, "frequency_cm-1": 25, "speed_km_per_s": 4.8, "lifetime_ps": 38, "percent_of_heat": 1.9}, {"branch": 3, "at": "q = (0, 1/17, 1/13)", "equivalent_wavevectors": 4, "frequency_cm-1": 37, "speed_km_per_s": 4.9, "lifetime_ps": 21, "percent_of_heat": 1.9}, {"branch": 1, "at": "q = (1/5, 1/17, 0)", "equivalent_wavevectors": 4, "frequency_cm-1": 20, "speed_km_per_s": 2.6, "lifetime_ps": 70, "percent_of_heat": 1.8}], "heat_capacity_weighted_anharmonic_linewidth_percent_of_frequency": 5.7, "cubic_forces_at_classical_thermal_displacements_percent_of_harmonic": 29, "four_phonon_percent_of_heat_carrying_phonons_scattering": 29, "tunnelling_percent_of_conductivity": 6}, "ground_state": {"method": "r²SCAN", "program": "dft", "energy_above_hull_meV_per_atom": 28, "magnetic_order": "none"}, "notes_on_the_results": {"notes": ["The direction of the lowest principal value lies 22° from c.", "The conductivity would be 46% higher without four-phonon scattering, and unchanged in the relaxation-time approximation.", "Our own correction for the longest sound waves, which phono3py's mesh samples poorly, gives 14% of the conductivity.", "Tunnelling isn't calculated again for the mean values without four-phonon scattering, with one isotope of each element and in grains, but is held at 0.16 W/(m K).", "By the fitted force constants, the lowest optical mode at Γ is 58 cm⁻¹, moving the atoms mostly along b, with 46% of its kinetic energy on Cd, 34% on Cu and 17% on S (11% on S2); and the lowest mode of the waves that double the cell, at the zone-boundary point q = (1, 0, 0), is 39 cm⁻¹, moving the atoms mostly along b, with 55% of its kinetic energy on Cd, 21% on S (10% on S3) and 15% on Ga. Under 40 cm⁻¹ the fit can be off by tens of cm⁻¹, and can hide a weak instability.", "At 600 K its phonons are strongly damped. Heat then also shifts their frequencies, which is left out, and can change the value by a third or more.", "A separate calculation of its harmonic spectrum, by frozen waves, found no imaginary mode at its own wavevectors."]}, "run_times": {"this_property": ["Drawing of randomly displaced supercells: 1 s on 4 vCPUs (AMD EPYC).", "r²SCAN single point, 240 runs: from 8 s (18 atoms, 15 k-points) to 41 s (30 atoms, 15 k-points) on 4 vCPUs (AMD EPYC), summing to 80 min.", "r²SCAN single point, 8 runs: from 11 s (18 atoms, 48 k-points) to 25 s (30 atoms, 36 k-points) on 16 vCPUs (AMD EPYC), summing to 2.1 min.", "r²SCAN DFPT permittivity and Born charges with their ground state (6 atoms, 320 k-points, further k-points of its own for the field's response): 56 s on 16 vCPUs (AMD EPYC).", "phono3py and FourPhonon, phonon Boltzmann transport with three-phonon scattering and randomly sampled four-phonon processes, after a fit of force constants to given forces (6 atoms, 2,210 three-phonon q-points): 7.7 min on 16 vCPUs (AMD EPYC).", "Together these used 8.2 vCPU-hours."]}}